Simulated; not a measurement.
{"formula": "Y2MgVO6", "space_group": "C2/m", "property": "magnetic ground state among collinear orders", "method": {"name": "r²SCAN+U (U = 1 eV on V)", "program": "dft", "known_error": "On oxides and halides with a U in our tests, it told rightly whether a magnet has a net moment or is an antiferromagnet in 158 of 184, missed measured ordered moments by 0.3 μB on average, and gave an order to 10 of 11 that really have none. Its competing phases and elements may have used any of our builds. Put on one zero, their energies agreed within 0.13 meV per atom in nine of ten, but about one magnetic run in fifty ended in another state."}, "notes": ["The moments are spins alone, and a site's is that within a sphere whose radius is about 0.4 of its atom's shortest bond.", "A label such as O1 counts that element's sites, in the structure's order.", "A U can give moments to a compound with one d electron that really has none, as it does the metal SrVO₃, and VO₂, whose ions really pair."], "caution": "Some of these results are doubtful; see the notes after them.", "values": {"magnetic_order": "antiferromagnetic", "kind_of_order_is_decided_in_this_method": true, "net_moment_μB_per_formula_unit": 0.0, "site_moments_μB": {"V": [0.78, -0.78], "O1": [0.03, -0.03]}, "list_of_orders": [{"order": "the ground state's order (spins opposed in 2/3 of the V–V pairs at 5.41 Å)", "energy_meV_per_magnetic_atom": -2.1}, {"order": "spins opposed in half of the V–V pairs at 5.41 Å", "energy_meV_per_magnetic_atom": -1.8}, {"order": "parallel spins", "energy_meV_per_magnetic_atom": 0}, {"order": "no moments", "energy_meV_per_magnetic_atom": 764}]}, "structure": {"cell": {"a": 9.347, "b": 5.411, "c": 5.407, "beta": 125.19}, "sites": [["Y", "4i", 0.2503, 0, 0.7779], ["Mg", "2a", 0, 0, 0], ["V", "2d", 0, 0.5, 0.5], ["O", "4i", 0.2658, 0, 0.3783], ["O", "8j", 0.065, 0.2533, 0.8106]], "relaxed_in": "r²SCAN+U (U = 1 eV on V)", "starting_structure": "a calculated one from the Alexandria database"}, "ground_state": {"method": "r²SCAN+U", "program": "dft", "energy_above_hull_meV_per_atom": 58}, "notes_on_the_results": {"notes": ["By their coarse meshes of k-points, the list's energies can be several meV off.", "Spins are opposed in 2/3 of the V–V pairs at 5.41 Å and in none at 7.65 Å. The spins form alternating (1 1 −1) layers, 3.8 Å apart.", "This is the lowest state found from seven collinear starts. The list's distances and energies, per V, are from rougher runs with fewer k-points, on the structure relaxed from parallel spins. With the full k-points, and relaxed only where that promised a gain, this state lies 2.1 meV per V below parallel spins. Relaxing this order promised next to no gain, so its structure is the one to which the parallel start relaxed. In the list, the state at +764 is a metal.", "The electrons with a U may settle in several states, and this is the lowest that a search found in this cell."]}}